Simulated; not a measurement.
{"formula": "NaSr2AlP3", "space_group": "C2/m", "property": "Bader charges", "method": {"name": "r²SCAN, with Bader's analysis of the density", "program": "our DFT code", "known_error": "In our tests on over 100 crystals, our DFT code's and VASP's mean charges of an element differed by 0.01 e in the median, and by about 0.3 e at most, in perchlorates, where our DFT code's match a calculation with all the electrons."}, "notes": ["Sites are numbered by element in the order of the structure's list, and are given only where an element's atoms differ by 0.05 e or more.", "A Bader charge is not an oxidation state: in a salt it's usually smaller, and in an alloy it also counts how the atoms share the space.", "Our own script averages the atoms' charges, and gives any maximum of the density on a bond between two like atoms of a non-metal or metalloid to those atoms."], "structure": {"cell": {"a": 13.441, "b": 9.062, "c": 11.541, "beta": 107}, "sites": [["Na", "4g", 0, 0.1967, 0], ["Na", "4i", 0.146, 0, 0.2347], ["Sr", "4e", 0.25, 0.25, 0], ["Sr", "4f", 0.25, 0.25, 0.5], ["Sr", "8j", 0.0297, 0.278, 0.6859], ["Al", "4i", 0.1973, 0, 0.7329], ["Al", "4i", 0.4094, 0, 0.8827], ["P", "4i", 0.0868, 0, 0.5123], ["P", "4i", 0.0896, 0, 0.8618], ["P", "4i", 0.4107, 0, 0.0942], ["P", "4i", 0.4126, 0, 0.4868], ["P", "8j", 0.1839, 0.2959, 0.2279]], "relaxed_in": "r²SCAN", "starting_structure": "a calculated one from the Materials Project"}, "values": {"mean_charges_e": {"Na": 0.82, "Sr": 1.44, "Al": 2.11, "P": -1.93}, "charges_of_unlike_sites_e": {"Al1": 2.07, "Al2": 2.14, "P1": -1.45, "P2": -2.15, "P3": -2.19, "P4": -1.39, "P5": -2.21}, "mean_basin_volumes_Å3": {"Na": 10.0, "Sr": 19.7, "Al": 6.4, "P": 37.4}}, "ground_state": {"method": "r²SCAN", "program": "our DFT code", "energy_above_hull_meV_per_atom": 0, "magnetic_order": "none"}, "notes_on_the_results": {"notes": ["The remaining notes are on the crystal's structure and ground state.", "At its size, the gap in r²SCAN is typically 20 to 40% too narrow, by our tests, and can be under half the real one."]}, "run_times": {"this_property": ["Our DFT code, r²SCAN single point with Bader charges (28 atoms, 72 k-points): 25 s on 16 vCPUs (AMD EPYC)."]}}